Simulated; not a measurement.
{"formula": "RbTlPbF6", "space_group": "P312", "property": "refractive index and optical absorption", "method": {"name": "r²SCAN by independent particles, moved to HSE06's gap, without excitons, local fields, phonons or spin–orbit coupling", "program": "dft", "known_error": "In our tests on 54 crystals with direct gaps over 1.2 eV, it missed the refractive index measured below the gap by 3% on average, while Abbe numbers were about a quarter too high, and absorption near the edge was often only half the measured."}, "notes": ["If p, d or f levels of Tl and Pb form a band edge, spin–orbit coupling mixes them, which can brighten a weak or forbidden transition, though not one that parity forbids, and can shrink the spread between polarisations.", "The onsets rest on HSE06's gap, which is too narrow in such halides, and leave out excitons, which lower a real edge and so take back part of that error. In our tests on five, that gap lay from 1.5 eV under the measured edge of absorption to 0.3 above it.", "Coordinates of k are in the reciprocal axes of the conventional cell.", "The remaining notes are on the crystal's structure and ground state.", "The gap of a halide in r²SCAN is typically 25 to 35% too narrow, by our tests."], "caution": "Some of these results are doubtful; see the notes after them.", "values": {"refractive_index_at_long_wavelengths": 1.56, "electronic_permittivity": 2.43, "refractive_index_at_589_nm": 1.58, "refractive_index_at_589_nm_by_polarisation": {"across c": 1.61, "along c": 1.53}, "birefringence_at_long_wavelengths": 0.067, "birefringence_at_589_nm": 0.078, "abbe_number": 30, "onset_of_direct_absorption_at_1_per_μm_eV": 4.67, "onset_above_band_gap_eV": 0.02, "onset_of_direct_absorption_at_10_per_μm_eV": 4.67, "direct_absorption_at_589_nm_per_μm": 0, "efficiency_of_an_ideal_solar_cell_0.5_μm_thick_by_direct_absorption_percent": 0.0}, "structure": {"cell": {"a": 6.343, "c": 5.472}, "sites": [["Rb", "1a", 0, 0, 0], ["Tl", "1d", "1/3", "2/3", 0.5], ["Pb", "1f", "2/3", "1/3", 0.5], ["F", "6l", 0.0304, 0.3872, 0.2885]], "relaxed_in": "r²SCAN", "starting_structure": "a calculated one from the Alexandria database"}, "ground_state": {"method": "r²SCAN", "program": "dft", "energy_above_hull_meV_per_atom": 69, "magnetic_order": "none"}, "notes_on_the_results": {"notes": ["Every transition is moved up by 1.02 eV, which makes the least direct gap 4.67 eV, as in HSE06. The band gap in HSE06 is 4.65 eV, and without phonons nothing is absorbed between the two.", "The transition across r²SCAN's least direct gap, at a point near k = (0.67, −0.33, 0.07), is weak: its Kane energy 2|p|²/m is 0.76 eV, as a mean over polarisations (1.1 across c and 0.00 along c). The first transition at that point whose mean Kane energy is 1 eV or more lies 2.64 eV higher. But absorption is strong just above that gap, so the transition across the least direct gap doesn't describe the edge.", "Some polarisation reaches 1 per μm at 4.67 eV, and at 4.92 eV all of them do, a spread of 0.25 eV. By axis, it is first reached at 4.67 eV across c and 4.92 eV along c.", "Up to 12 eV, the mean ε₂, smoothed by 0.1 eV, has 5 peaks, of which the lowest in energy and the most prominent are 2.4 at 4.8 eV, 2.1 at 6.7 eV, 5.3 at 8.1 eV and 1.7 at 10.0 eV.", "Spin–orbit coupling, which is left out, narrows the least direct gap by 0.10 eV, and may move the onsets by as much."]}, "run_times": {"this_property": ["HSE06 single point with band energies (9 atoms, 36 k-points, bands at 4 k-points): 20 s on 16 vCPUs (Intel Xeon).", "r²SCAN single point with independent-particle optics (9 atoms, 96 k-points, 76 bands, k·p interpolation between the k-points): 39 s on 4 vCPUs (Intel Xeon).", "r²SCAN single point with independent-particle optics (9 atoms, 96 k-points, 1 k-point for the optics, 20 empty bands): 16 s on 4 vCPUs (Intel Xeon).", "Together these used 9.0 vCPU-minutes."]}}